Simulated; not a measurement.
{"formula": "C7H11NOS", "space_group": "P-1", "property": "band gap", "method": {"name": "HSE06, without phonons or spin–orbit coupling, but for the values that name the coupling", "program": "dft", "known_error": "In our tests on crystals of molecules or rare-gas atoms, HSE06's gap was 2 to 4.6 eV narrower than our G₀W₀'s and 3.8 narrower than one measured band gap, though 0.3 above one edge of absorption."}, "notes": ["Coordinates of k are in the reciprocal axes of the conventional cell."], "values": {"band_gap_eV": 5.21, "gap_type": "direct", "valence_top_at": "zone-boundary point k = (0.5, −0.5, 0.5)", "conduction_bottom_at": "zone-boundary point k = (0.5, −0.5, 0.5)", "least_direct_gap_eV": 5.21, "band_gap_with_spin_orbit_eV": 5.21}, "structure": {"cell": {"a": 5.44, "b": 6.192, "c": 10.877, "alpha": 102.76, "beta": 90.19, "gamma": 100.42}, "sites": [["C", "2i", 0.0387, 0.3434, 0.1602], ["C", "2i", 0.0622, 0.0467, 0.8138], ["C", "2i", 0.1287, 0.2528, 0.3722], ["C", "2i", 0.1309, 0.1788, 0.2281], ["C", "2i", 0.1862, 0.1093, 0.6963], ["C", "2i", 0.1995, 0.7838, 0.9119], ["C", "2i", 0.4397, 0.2629, 0.7212], ["H", "2i", -0.0248, 0.1862, 0.8626], ["H", "2i", -0.002, 0.4921, 0.2261], ["H", "2i", 0.0563, 0.1872, 0.6509], ["H", "2i", 0.171, 0.4042, 0.0944], ["H", "2i", 0.1842, 0.4346, 0.4064], ["H", "2i", 0.2504, 0.1693, 0.4184], ["H", "2i", 0.319, 0.1554, 0.2006], ["H", "2i", 0.3904, 0.114, 0.9431], ["H", "2i", 0.422, 0.8199, 0.2443], ["H", "2i", 0.4276, 0.4144, 0.7931], ["H", "2i", 0.4941, 0.6877, 0.3648], ["O", "2i", 0.3357, 0.704, 0.9746], ["N", "2i", 0.2382, 0.9974, 0.8992], ["S", "2i", 0.1914, 0.8387, 0.5882]], "relaxed_in": "r²SCAN+rVV10", "starting_structure": "a measured one from the Crystallography Open Database"}, "ground_state": {"method": "r²SCAN+rVV10", "program": "dft", "energy_above_hull_meV_per_atom": 103, "band_gap_eV": 4.2, "magnetic_order": "none"}, "notes_on_the_results": {"notes": ["The valence bands are as high at the zone-boundary point k = (0.5, −0.5, 0), to within 0.01 eV.", "Spin–orbit coupling doesn't change the gap in r²SCAN on this structure, and so is taken not to change HSE06's.", "The remaining notes are on the crystal's structure and ground state.", "Its volume ends 7% smaller than in the measured structure from which it began. The calculation leaves out thermal and zero-point expansion."]}, "run_times": {"this_property": ["HSE06 single point with band energies (42 atoms, 18 k-points, bands at 6 k-points): 18 s on 16 vCPUs (AMD EPYC).", "r²SCAN single point, 2 runs (42 atoms): 7 s (30 k-points) and 16 s (120 k-points) on 16 vCPUs (AMD EPYC).", "r²SCAN single point with band energies, 3 runs (42 atoms, 30 k-points): from 9 s (bands at 30 k-points) to 15 s (bands at 140 k-points) on 16 vCPUs (AMD EPYC), summing to 35 s.", "r²SCAN+SOC single point with band energies (42 atoms, 30 k-points, with a search for the band edges over many further k-points): 18 s on 16 vCPUs (AMD EPYC).", "Together these used 25 vCPU-minutes.", "Of these, the runs added for a study of the band edges with spin–orbit coupling (methods run: r²SCAN, r²SCAN+SOC) used 20 vCPU-minutes.", "A calculation may also rest on runs that weren't added for it."]}}